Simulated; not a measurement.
{"formula": "ZrTa8Nb2", "space_group": "C2/m", "property": "orbital make-up of the electronic states", "method": {"name": "r²SCAN, with Löwdin's projections of the states", "program": "our DFT code", "known_error": "In our tests on 61 crystals, our DFT code and VASP agreed within 0.05 eV on a centre and 1 point on a share nine times in ten, but another choice of orbitals often changes a share by 10 to 60% of itself, and typically moves a centre by 0.1 eV, or by 0.3 for an early metal's d and 0.7 for a metal's p."}, "notes": ["Our DFT code projects the states on free atoms' orbitals, made orthogonal by Löwdin's method, and our own script averages over energy, so counts and shares are approximate.", "A shell's centre is the mean energy of the middle 80% of its filled states, over all its element's atoms, and its marks are the means around their 10% and 90% points. Its count includes its share of the bonds, so a formally empty shell has one too.", "Energies are from the Fermi level, and states are counted down to −17 eV. A shell may have gaps between its marks, so its centre is a mean and needn't be a level. Weight in a distant band can pull a mark far out, and the centre too.", "Densities of states are of both spins, and are converged to about 5%, except beside narrow peaks and in dips. Those at the Fermi level are averaged over about 0.1 eV, so beside a steep edge they take in its tail.", "The rest of the states lies in shells that aren't named, such as most elements' outer s, or in no orbital, as between the atoms. Most metals' empty p shells aren't projected on, so their neighbours' counts and shares take in part of that weight.", "These states are calculated without spin–orbit coupling, which would split Ta 5d."], "structure": {"cell": {"a": 17.022, "b": 3.314, "c": 7.459, "beta": 105.26}, "sites": [["Zr", "2a", 0, 0, 0], ["Ta", "4i", 0.0917, 0, 0.4538], ["Ta", "4i", 0.1827, 0, 0.9058], ["Ta", "4i", 0.3569, 0, 0.8149], ["Ta", "4i", 0.4536, 0, 0.2851], ["Nb", "4i", 0.2732, 0, 0.3649]], "relaxed_in": "r²SCAN", "starting_structure": "a calculated one from the Alexandria database"}, "values": {"filled_shells": {"Zr 4d": {"electrons_per_atom": 3.2, "centre_eV": -1.54, "lower_mark_eV": -3.6, "upper_mark_eV": -0.2}, "Ta 5d": {"electrons_per_atom": 4.0, "centre_eV": -1.67, "lower_mark_eV": -3.6, "upper_mark_eV": -0.3}, "Nb 4d": {"electrons_per_atom": 4.3, "centre_eV": -1.73, "lower_mark_eV": -3.6, "upper_mark_eV": -0.3}}, "states_at_the_fermi_level_per_eV_per_atom": 1.4, "mean_states_per_eV_per_atom_in_ranges_from_the_fermi_level": {"−1.5 to 0 eV": 1.53, "−0.3 to 0 eV": 1.57, "0 to 0.3 eV": 1.21, "0 to 1.5 eV": 0.67}, "shares_at_the_fermi_level_percent": {"Ta 5d": 61, "Nb 4d": 15, "Zr 4d": 9, "the rest": 15}, "states_at_the_fermi_level_per_eV_per_atom_of_its_element": {"Zr 4d": 1.35, "Ta 5d": 1.17, "Nb 4d": 1.16}}, "ground_state": {"method": "r²SCAN", "program": "our DFT code", "energy_above_hull_meV_per_atom": 58, "magnetic_order": "none"}, "notes_on_the_results": {"notes": ["Within 1.5 eV of the Fermi level the density of states, per eV and atom and averaged over about 0.1 eV, is highest (2.05) at −1.40 eV. It stays above half of that from −1.68 to +0.28 eV, which reaches beyond those 1.5 eV. Within 1.5 eV of the Fermi level it is lowest (0.30) at +1.30 eV."]}, "run_times": {"this_property": ["Our DFT code, r²SCAN single point with density of states (11 atoms, 605 k-points, 3,600-point k-mesh for the density of states): 65 s on 16 vCPUs (AMD EPYC)."]}}